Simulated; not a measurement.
{"formula": "ScNi2Al", "space_group": "Fm-3m", "property": "electron–phonon coupling and superconductivity", "method": {"name": "Harmonic phonons and their coupling to the electrons by linear response in r²SCAN, without spin–orbit coupling, and then the isotropic Eliashberg equations, with an assumed μ* of 0.13, the conventional value (arXiv:cond-mat/9604124), which we take at the phonons' root mean square energy", "program": "dft", "known_error": "In our tests on 39 superconductors it gave 0.3 to 5.5 times the measured transition temperature, and typically 1.3 times, on 20 its λ was typically 1.5 times the value inferred from experiment, and a few metals that hardly superconduct, or don't, got transitions of up to 12 K."}, "notes": ["The mesh of phonons stands for a supercell 13 Å wide. The electrons' smearing of 0.4 eV, with which the phonons were calculated, can hide a weak charge-density wave. For the sums over the Fermi surface, the phonons and their coupling were interpolated onto a much denser mesh.", "A transition temperature of zero means that none was found down to 0.1 K."], "caution": "Some of these results are doubtful; see the notes after them.", "values": {"electron_phonon_coupling_lambda": 0.3, "lambda_by_the_element_that_moves": {"Sc": 0.05, "Ni": 0.23, "Al": 0.03}, "three_lowest_branches_share_of_lambda_percent": 61, "most_strongly_coupled_share_of_the_zone_that_gives_half_of_lambda_percent": 34, "superconducting_temperature_K": 0.0, "superconducting_temperature_at_other_mu_star_K": {"0.10": 0, "0.16": 0}, "superconducting_temperature_anisotropic_K": 0.0, "sommerfeld_coefficient_with_phonon_enhancement_mJ_per_K2_per_mol_of_formula_units": 6.6, "states_of_both_spins_at_fermi_level_per_eV_per_atom": 0.54, "plasma_energy_eV": 5.4, "root_mean_square_fermi_speed_1e6_m_per_s": 0.53, "coupling_weighted_logarithmic_mean_phonon_energy_meV": 15, "coupling_weighted_root_mean_square_phonon_energy_meV": 19, "lambda_times_mean_square_phonon_energy_meV2": 110, "phonon_energy_below_which_half_of_lambda_lies_meV": 16, "highest_phonon_energy_meV": 42}, "structure": {"cell": {"a": 6.007}, "sites": [["Sc", "4a", 0, 0, 0], ["Ni", "8c", 0.25, 0.25, 0.25], ["Al", "4b", 0.5, 0.5, 0.5]], "relaxed_in": "r²SCAN", "starting_structure": "a calculated one from the Materials Project"}, "ground_state": {"method": "r²SCAN", "program": "dft", "energy_above_hull_meV_per_atom": 0, "magnetic_order": "none"}, "notes_on_the_results": {"notes": ["With an eighth of the points on the mesh for the Fermi surface, λ comes out within 1%. The full mesh's density of states is within 3% of the converged one. The phonons' own mesh wasn't refined. The phonons were calculated directly at none of the wavevectors that would double the primitive cell, so an instability there could be missed."]}, "run_times": {"this_property": ["r²SCAN single point (4 atoms, 6×6×6 k-mesh): 5 s on 4 vCPUs (AMD EPYC).", "r²SCAN relaxation, 2 runs (4 atoms, 4 steps): 6 s (9×9×9 k-mesh) and 14 s (16×16×16 k-mesh) on 4 vCPUs (AMD EPYC).", "r²SCAN DFPT electron–phonon coupling with its ground state, Boltzmann resistivity and Eliashberg equations (4 atoms, 9×9×9 k-mesh, 3×3×3 q-mesh, 24×24×24 fine k- and q-mesh): 13 min on 16 vCPUs (AMD EPYC).", "Together these used 3.4 vCPU-hours."]}}